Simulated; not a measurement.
{"material": "amorphous SiO₂/largely crystalline HfO₂ with an oxide layer of 75% Sc and 25% Y", "family": "dipole layers between amorphous silica and largely crystalline hafnia", "design": {"dopant": "Y", "codopant": "Sc", "share": 75}, "added_cations_1e14_per_cm2": {"Sc": 5.44, "Y": 1.81}, "method": "Learned potentials made this structure. NEP89 quenched the two films, and PET-MAD relaxed them, and then, with every mass set to 25 u, melted the middle of the stack at 5000 K, held it at 3200 K for 4.5 ps, cooled it to 1400 K in 9 ps and then to 100 K, and relaxed it. r²SCAN at 500 eV (PAW, Γ point, dipole correction) then relaxed it for up to 12 steps, towards 0.12 eV/Å. Atoms tagged 0 stayed where the potentials put them, and those tagged 2 moved as one body. The undoped stacks' and crystalline oxides' values were calculated beforehand in the DFT code, with the same PAW files. A threshold shift is the vacuum step of a blank, which is the same stack with a layer of HfO₂, less this stack's.", "check_against_measurements": "This method missed its check: for six elements, differences between mean shifts were 0.32 V off, where 0.25 was allowed and predicting no change gives 0.44. That supports a large change's direction, and not its size. The other quantities are unchecked. Measured with Sc alone, in other stacks: −0.05 V for a whole film of its oxide, with fixed charge taken out (Adachi et al., ECS Transactions 11(4), 157, 2007). Measured with Y alone, in other stacks: −0.14 V for 0.1 nm of its oxide, and −0.22 V for 0.7 nm (Zheng et al., IEEE Transactions on Electron Devices, 2022).", "limits": "There is no silicon channel, gate metal or fixed charge, and the layer was put at the interface by hand. The potentials have no explicit long-range electrostatics. PET-MAD's energies favour large dipoles more than r²SCAN's do, so it probably exaggerates differences between layers. The slab's free faces can set its gap. The melt's height is fixed by an assumed volume for each oxide, which the added thickness mostly repeats.", "note": "This is one small glass. Its step scatters from glass to glass by 0.6 to 1.2 V, depending on the layer, so only the mean of many is a prediction. A state's shares are as the DFT code divides it among the atoms, and another division would give other shares.", "zero_of_the_shifts": "The blank only adds HfO₂ to HfO₂, which should shift nothing, yet its vacuum step lies 0.26 ± 0.05 V from that of the stack with no layer, for an unknown cause. So the zero of these shifts is unsure by about that much, and those from the blank were mostly more negative than the measured ones. This layer's mean shift is negative from the blank and positive from the stack with no layer, so the calculation doesn't show which way it moves a threshold.", "threshold_shift_of_all_cells_V": {"mean": -0.136, "standard_error": 0.066, "cells": 128, "mean_from_the_stack_with_no_layer": 0.129}, "r2SCAN": {"vacuum_step_hafnia_less_silica_eV": -1.331, "slab_gap_eV": 3.998, "highest_filled_state_shares": {"O": 0.94, "Si": 0.0, "Hf": 0.03, "Sc": 0.03, "Y": 0.0}, "lowest_empty_state_shares": {"O": 0.34, "Si": 0.0, "Hf": 0.34, "Sc": 0.31, "Y": 0.0}, "threshold_shift_V": -0.295, "largest_force_left_eV_per_angstrom": 0.492, "dopants": {"Sc": {"effective_coordination_number": 4.96, "oxygen_bond_angstrom": 2.089, "share_of_its_oxygens_on_Si": 0.24, "share_of_its_oxygens_on_Hf": 0.67}, "Y": {"effective_coordination_number": 4.28, "oxygen_bond_angstrom": 2.21, "share_of_its_oxygens_on_Si": 0.9, "share_of_its_oxygens_on_Hf": 0.0}}, "Si_O_Si_bridges": 43, "oxygens_on_one_Si": 10, "O_O_bonds": 0}, "structure_from_the_learned_potentials": {"cell_angstrom": [10.5, 10.5, 29.0], "elements": "O Si O O O O O O O O O O O Si Si Si O O Si Si O O O O Si Si O Si Si O Si O Si O O O O Si O Si Si O O O Si O O O O O Si O O O O O O O Si O Si O Si O O Si Si Si Si O O O O Hf O O O Hf O O O Hf O O Hf O O Hf Hf O O Hf O O O O Hf O O O O Hf Hf O Hf O Hf Hf O Hf O O O Hf O O Hf O O Hf O O O Hf Hf O Hf O O O O Hf Hf O O Hf O O O O O Hf O O O O O Sc O Sc O O Y O O Sc O Sc Sc O Sc O O Y", "tags": "10011000111011110011001000001110011011000111110101101001111000011100110012112122211122112221111112212122222121121222112122112111221221122111222111111111111111111111", "positions_angstrom": [[6.388, 9.959, 9.827], [8.002, 7.991, 6.206], [7.133, 3.147, 7.577], [7.914, 6.491, 9.611], [0.929, 5.69, 10.426], [8.863, 3.274, 5.669], [6.727, 7.056, 5.82], [1.797, 2.548, 8.656], [9.962, 4.93, 12.989], [4.942, 5.461, 12.995], [1.975, 8.122, 9.808], [3.029, 1.208, 6.742], [8.856, 0.666, 14.86], [5.574, 9.126, 12.921], [8.047, 2.069, 14.726], [3.773, 6.573, 12.799], [7.755, 9.486, 5.545], [6.931, 1.698, 5.32], [5.796, 4.414, 12.064], [2.358, 9.399, 10.769], [6.109, 5.636, 7.952], [7.339, 0.576, 7.681], [9.264, 3.558, 10.833], [2.779, 5.827, 8.558], [5.842, 5.8, 6.365], [6.678, 1.872, 8.448], [9.803, 2.257, 8.125], [6.895, 0.259, 6.122], [5.01, 9.11, 9.571], [2.469, 6.276, 13.756], [8.862, 3.937, 12.4], [10.271, 7.116, 8.337], [10.006, 3.238, 6.807], [6.625, 8.535, 11.82], [5.128, 2.93, 12.343], [5.298, 10.439, 6.124], [5.822, 5.037, 10.532], [5.129, 1.672, 13.481], [10.113, 4.796, 7.252], [2.876, 5.554, 6.958], [8.895, 7.682, 8.996], [7.603, 1.999, 9.775], [6.558, 1.819, 14.2], [5.127, 0.18, 12.762], [7.576, 9.524, 10.903], [1.798, 2.691, 11.356], [8.03, 8.326, 7.791], [3.214, 6.29, 11.271], [1.516, 6.285, 6.373], [6.436, 8.959, 14.283], [1.485, 1.779, 10.078], [4.183, 9.732, 8.29], [3.955, 1.68, 14.584], [0.881, 2.665, 6.157], [4.234, 6.1, 6.234], [8.872, 8.796, 10.171], [4.0, 9.259, 10.838], [2.156, 0.316, 10.003], [2.189, 6.517, 9.925], [3.01, 3.944, 6.765], [10.464, 6.344, 6.914], [6.355, 4.455, 5.55], [4.367, 0.51, 7.328], [2.49, 1.947, 17.778], [10.359, 1.338, 10.343], [6.316, 6.179, 9.449], [2.219, 2.569, 7.076], [7.271, 3.165, 5.964], [9.21, 2.336, 9.716], [5.391, 7.532, 9.468], [9.401, 7.14, 5.907], [5.075, 1.674, 8.23], [7.07, 9.533, 16.734], [9.344, 10.104, 23.252], [4.01, 7.236, 19.917], [9.829, 8.932, 13.799], [5.844, 8.64, 21.858], [9.284, 5.793, 19.594], [2.344, 0.863, 21.672], [2.345, 3.389, 21.86], [7.595, 0.897, 23.627], [7.819, 8.489, 18.19], [0.603, 7.23, 20.087], [7.927, 3.02, 16.019], [7.593, 7.522, 22.148], [4.093, 6.148, 23.619], [8.959, 2.591, 13.378], [4.193, 3.32, 18.413], [2.345, 10.106, 23.253], [4.096, 8.956, 23.679], [9.342, 0.858, 21.669], [5.884, 0.679, 19.579], [0.636, 9.991, 19.924], [9.183, 4.661, 17.802], [4.252, 10.01, 19.368], [7.652, 7.214, 19.982], [7.59, 3.253, 18.061], [4.095, 0.898, 23.623], [2.345, 8.638, 21.861], [2.174, 9.729, 17.925], [5.845, 6.114, 21.667], [2.391, 5.814, 19.603], [4.094, 2.273, 22.152], [9.344, 3.384, 21.863], [5.844, 4.857, 23.248], [7.591, 3.708, 23.678], [4.093, 7.524, 22.15], [0.592, 3.475, 17.917], [7.593, 8.956, 23.675], [3.828, 8.383, 18.049], [4.04, 2.014, 20.012], [0.596, 3.705, 23.678], [5.803, 4.529, 17.921], [5.845, 10.107, 23.252], [9.346, 8.635, 21.86], [0.592, 6.146, 23.628], [9.418, 0.727, 19.497], [0.601, 4.708, 19.526], [9.348, 6.107, 21.667], [2.334, 0.683, 19.485], [2.339, 6.112, 21.669], [4.095, 3.707, 23.678], [9.512, 7.168, 18.083], [0.589, 8.558, 18.51], [0.594, 7.518, 22.153], [5.888, 7.559, 18.112], [5.874, 5.935, 19.494], [7.51, 9.991, 19.545], [0.595, 8.955, 23.68], [7.594, 6.149, 23.619], [4.159, 4.706, 19.894], [2.344, 4.856, 23.251], [7.593, 2.27, 22.153], [9.521, 9.737, 17.994], [5.81, 1.975, 18.04], [0.595, 2.27, 22.152], [5.844, 3.39, 21.858], [8.226, 0.132, 11.837], [7.651, 2.018, 19.925], [0.712, 1.997, 19.93], [5.847, 0.864, 21.671], [9.344, 4.855, 23.252], [0.592, 0.895, 23.624], [7.558, 4.697, 19.695], [0.678, 4.57, 16.233], [4.019, 6.988, 16.354], [1.728, 10.106, 14.936], [5.767, 8.021, 15.949], [7.335, 4.439, 12.548], [1.21, 8.456, 14.114], [2.635, 4.565, 17.867], [0.68, 7.248, 15.776], [1.407, 4.669, 12.156], [7.961, 7.271, 15.974], [9.486, 2.133, 18.046], [3.097, 0.463, 15.955], [4.412, 9.538, 16.48], [2.252, 6.022, 16.163], [8.281, 9.226, 15.079], [2.118, 7.134, 18.057], [9.577, 6.062, 16.231], [4.332, 8.053, 13.168], [1.531, 9.381, 12.158], [10.052, 0.369, 12.825]]}, "structure_after_r2SCAN": {"cell_angstrom": [10.5, 10.5, 29.0], "elements": "O Si O O O O O O O O O O O Si Si Si O O Si Si O O O O Si Si O Si Si O Si O Si O O O O Si O Si Si O O O Si O O O O O Si O O O O O O O Si O Si O Si O O Si Si Si Si O O O O Hf O O O Hf O O O Hf O O Hf O O Hf Hf O O Hf O O O O Hf O O O O Hf Hf O Hf O Hf Hf O Hf O O O Hf O O Hf O O Hf O O O Hf Hf O Hf O O O O Hf Hf O O Hf O O O O O Hf O O O O O Sc O Sc O O Y O O Sc O Sc Sc O Sc O O Y", "tags": "10011000111011110011001000001110011011000111110101101001111000011100110012112122211122112221111112212122222121121222112122112111221221122111222111111111111111111111", "positions_angstrom": [[6.42, 9.998, 9.788], [8.002, 7.991, 6.206], [7.133, 3.147, 7.577], [7.936, 6.509, 9.634], [1.134, 5.791, 10.628], [8.863, 3.274, 5.669], [6.727, 7.056, 5.82], [1.797, 2.548, 8.656], [9.991, 4.99, 12.985], [5.006, 5.299, 12.886], [2.052, 8.148, 9.658], [3.029, 1.208, 6.742], [9.199, 0.735, 14.608], [5.955, 9.094, 12.889], [8.341, 2.077, 14.323], [4.044, 6.581, 12.634], [7.755, 9.486, 5.545], [6.931, 1.698, 5.32], [5.91, 4.326, 11.933], [2.418, 9.403, 10.633], [6.109, 5.636, 7.952], [7.339, 0.576, 7.681], [9.349, 3.738, 10.626], [2.779, 5.827, 8.558], [5.842, 5.8, 6.365], [6.678, 1.872, 8.448], [9.803, 2.257, 8.125], [6.895, 0.259, 6.122], [5.053, 9.128, 9.549], [2.671, 6.315, 13.508], [8.971, 4.012, 12.208], [10.271, 7.116, 8.337], [10.006, 3.238, 6.807], [6.818, 8.465, 11.666], [5.331, 2.81, 12.139], [5.298, 10.439, 6.124], [5.886, 5.004, 10.446], [5.377, 1.599, 13.303], [10.113, 4.796, 7.252], [2.876, 5.554, 6.958], [8.895, 7.682, 8.996], [7.624, 2.039, 9.77], [6.822, 1.759, 13.975], [5.349, 0.078, 12.669], [7.662, 9.562, 10.794], [1.861, 2.69, 11.366], [8.03, 8.326, 7.791], [3.539, 6.489, 11.096], [1.516, 6.285, 6.373], [6.97, 9.042, 14.136], [1.511, 1.81, 10.074], [4.183, 9.732, 8.29], [4.226, 1.675, 14.418], [0.881, 2.665, 6.157], [4.234, 6.1, 6.234], [8.975, 8.858, 10.09], [4.038, 9.278, 10.808], [2.173, 0.349, 9.954], [2.334, 6.572, 9.931], [3.01, 3.944, 6.765], [10.464, 6.344, 6.914], [6.355, 4.455, 5.55], [4.367, 0.51, 7.328], [2.998, 1.493, 17.189], [10.381, 1.408, 10.347], [6.346, 6.2, 9.423], [2.219, 2.569, 7.076], [7.271, 3.165, 5.964], [9.228, 2.388, 9.679], [5.452, 7.564, 9.416], [9.401, 7.14, 5.907], [5.075, 1.674, 8.23], [7.233, 9.426, 16.789], [9.892, 9.601, 22.593], [4.535, 6.736, 19.306], [9.998, 8.881, 13.715], [6.392, 8.138, 21.2], [9.866, 5.329, 18.985], [2.892, 0.361, 21.013], [2.893, 2.886, 21.201], [8.143, 0.395, 22.969], [8.25, 7.993, 17.767], [1.122, 6.757, 19.404], [8.356, 3.16, 15.49], [8.141, 7.019, 21.489], [4.641, 5.645, 22.961], [9.172, 2.552, 12.955], [4.7, 2.832, 17.757], [2.893, 9.603, 22.594], [4.643, 8.453, 23.021], [9.89, 0.355, 21.01], [6.524, 0.11, 18.776], [1.046, 9.502, 19.147], [9.779, 4.269, 17.196], [4.805, 9.54, 18.779], [8.146, 6.709, 19.394], [8.086, 2.893, 17.524], [4.643, 0.395, 22.964], [2.893, 8.136, 21.202], [2.695, 9.288, 17.338], [6.393, 5.612, 21.008], [2.907, 5.329, 18.974], [4.642, 1.77, 21.494], [9.892, 2.881, 21.205], [6.392, 4.354, 22.59], [8.139, 3.205, 23.02], [4.641, 7.022, 21.491], [1.076, 3.118, 17.18], [8.141, 8.453, 23.016], [4.337, 7.968, 17.5], [4.589, 1.526, 19.332], [1.144, 3.202, 23.02], [6.303, 4.109, 17.329], [6.393, 9.604, 22.593], [9.894, 8.132, 21.202], [1.14, 5.643, 22.97], [9.944, 0.283, 18.819], [1.148, 4.21, 18.884], [9.896, 5.605, 21.009], [2.831, 0.224, 18.875], [2.887, 5.61, 21.011], [4.643, 3.204, 23.019], [9.942, 6.718, 17.537], [1.046, 8.069, 17.714], [1.142, 7.016, 21.495], [6.366, 7.086, 17.568], [6.35, 5.448, 18.883], [8.229, 9.499, 19.17], [1.143, 8.452, 23.021], [8.142, 5.646, 22.961], [4.643, 4.208, 19.246], [2.892, 4.354, 22.593], [8.141, 1.768, 21.495], [9.923, 9.286, 17.108], [6.368, 1.577, 17.378], [1.143, 1.767, 21.494], [6.392, 2.887, 21.199], [8.285, 0.16, 11.738], [8.183, 1.541, 19.244], [1.226, 1.506, 19.306], [6.395, 0.361, 21.012], [9.892, 4.353, 22.593], [1.14, 0.393, 22.965], [8.106, 4.243, 19.08], [1.146, 4.296, 15.49], [4.549, 6.555, 15.799], [1.983, 9.953, 14.639], [6.26, 7.675, 15.449], [7.439, 4.44, 12.441], [1.361, 8.337, 13.867], [3.116, 4.121, 17.184], [1.034, 7.068, 15.531], [1.501, 4.621, 12.276], [8.349, 7.205, 15.658], [10.013, 1.732, 17.356], [3.504, 0.109, 15.567], [4.817, 9.111, 15.89], [2.75, 5.724, 15.661], [8.757, 9.375, 15.224], [2.658, 6.71, 17.483], [9.952, 5.741, 15.628], [4.792, 7.93, 13.164], [1.549, 9.324, 11.981], [10.208, 0.245, 12.585]]}, "run_times": ["melt and quench of 2 cells with the learned potential PET-MAD, 64 runs (164 atoms): 3,015 to 5,520 s each on 4 vCPUs (AMD EPYC, Intel Xeon).", "r²SCAN relaxation, 128 runs (164 atoms): 101 to 997 s each on 16 vCPUs (AMD EPYC, Intel Xeon).", "HSE06 single point, 4 runs (164 atoms): 421 to 898 s each on 16 vCPUs (AMD EPYC, Intel Xeon)."]}